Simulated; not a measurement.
{"series": "Responses to fields and strains: AlN with 8 La on cation sites, in a cell of 48 formula units, as a film", "what_changes": "the strain", "about": "These values are gathered from the members' own records, and the series may have further members that aren't given here. A pair of members is compared in the methods that have both. The methods disagree on it if two put it in opposite orders, each by more than any stated margin, and it's otherwise too close to tell if one is within that margin. Signs are counted likewise. A percentage is null where the mean size is within the margin. Agreement between methods doesn't show that they're right.", "quantities": [{"quantity": "the wurtzite phase's static permittivity along c", "methods_and_checks": ["DFT, for one domain at 0 K, from structures that the learned potential PET-MAD proposed. Each functional has its own relaxations. Against measurements, the static permittivity of stress-free cells in r²SCAN+rVV10 had errors of −35 to +15% (9 values) in AlN and its alloys."], "members": [{"member": "-3%", "r²SCAN+rVV10": 13.02, "r²SCAN": 13.09, "PBEsol": 13.91, "LDA": 13.67}, {"member": "-2%", "r²SCAN+rVV10": 12.98, "r²SCAN": 13.07, "PBEsol": 13.84, "LDA": 13.57}, {"member": "-1%", "r²SCAN+rVV10": 13.02, "r²SCAN": 13.11, "PBEsol": 13.88, "LDA": 13.59}, {"member": "0%", "r²SCAN+rVV10": 13.1, "r²SCAN": 13.2, "PBEsol": 14.01, "LDA": 13.69}, {"member": "1%", "r²SCAN+rVV10": 13.24, "r²SCAN": 13.32, "PBEsol": 14.19, "LDA": 13.86}, {"member": "2%", "r²SCAN+rVV10": 13.41, "r²SCAN": 13.49, "PBEsol": 14.44, "LDA": 14.09}, {"member": "3%", "r²SCAN+rVV10": 13.62, "r²SCAN": 13.68, "PBEsol": 14.74, "LDA": 14.38}], "agreement": {"margin": 0.05, "all methods": {"on_each_member's_sign": {"agree": 7, "disagree": 0}, "on_each_pair's_order": {"agree": 17, "disagree": 0, "too_close_to_tell": 4}}, "r²SCAN against r²SCAN+rVV10": {"on_each_member's_sign": {"agree": 7, "disagree": 0}, "on_each_pair's_order": {"agree": 18, "disagree": 0, "too_close_to_tell": 3}, "mean_difference": 0.0814, "mean_absolute_difference_as_percent_of_the_mean_size": 0.6, "mean_absolute_difference_in_changes_between_members_as_percent_of_their_mean_size": 5.8}, "PBEsol against r²SCAN+rVV10": {"on_each_member's_sign": {"agree": 7, "disagree": 0}, "on_each_pair's_order": {"agree": 18, "disagree": 0, "too_close_to_tell": 3}, "mean_difference": 0.946, "mean_absolute_difference_as_percent_of_the_mean_size": 7.2, "mean_absolute_difference_in_changes_between_members_as_percent_of_their_mean_size": 40.4}, "LDA against r²SCAN+rVV10": {"on_each_member's_sign": {"agree": 7, "disagree": 0}, "on_each_pair's_order": {"agree": 17, "disagree": 0, "too_close_to_tell": 4}, "mean_difference": 0.637, "mean_absolute_difference_as_percent_of_the_mean_size": 4.8, "mean_absolute_difference_in_changes_between_members_as_percent_of_their_mean_size": 27.7}}}, {"quantity": "the wurtzite phase's e33, in C/m²", "methods_and_checks": ["DFT, for one domain at 0 K, from structures that the learned potential PET-MAD proposed. Each functional has its own relaxations. Against measurements, the constants e of stress-free cells in r²SCAN+rVV10 had errors of −13 to +24% (14 values) in AlN and its alloys."], "members": [{"member": "-3%", "r²SCAN+rVV10": 0.76, "r²SCAN": 0.69, "PBEsol": 0.9, "LDA": 0.97}, {"member": "-2%", "r²SCAN+rVV10": 0.88, "r²SCAN": 0.82, "PBEsol": 1.02, "LDA": 1.08}, {"member": "-1%", "r²SCAN+rVV10": 1.02, "r²SCAN": 0.96, "PBEsol": 1.16, "LDA": 1.22}, {"member": "0%", "r²SCAN+rVV10": 1.17, "r²SCAN": 1.11, "PBEsol": 1.32, "LDA": 1.38}, {"member": "1%", "r²SCAN+rVV10": 1.33, "r²SCAN": 1.27, "PBEsol": 1.49, "LDA": 1.55}, {"member": "2%", "r²SCAN+rVV10": 1.5, "r²SCAN": 1.44, "PBEsol": 1.68, "LDA": 1.73}, {"member": "3%", "r²SCAN+rVV10": 1.69, "r²SCAN": 1.63, "PBEsol": 1.89, "LDA": 1.94}], "agreement": {"margin": 0.015, "all methods": {"on_each_member's_sign": {"agree": 7, "disagree": 0}, "on_each_pair's_order": {"agree": 21, "disagree": 0}}, "r²SCAN against r²SCAN+rVV10": {"on_each_member's_sign": {"agree": 7, "disagree": 0}, "on_each_pair's_order": {"agree": 21, "disagree": 0}, "mean_difference": -0.0614, "mean_absolute_difference_as_percent_of_the_mean_size": 5.1, "mean_absolute_difference_in_changes_between_members_as_percent_of_their_mean_size": 0.7}, "PBEsol against r²SCAN+rVV10": {"on_each_member's_sign": {"agree": 7, "disagree": 0}, "on_each_pair's_order": {"agree": 21, "disagree": 0}, "mean_difference": 0.159, "mean_absolute_difference_as_percent_of_the_mean_size": 13.3, "mean_absolute_difference_in_changes_between_members_as_percent_of_their_mean_size": 6.5}, "LDA against r²SCAN+rVV10": {"on_each_member's_sign": {"agree": 7, "disagree": 0}, "on_each_pair's_order": {"agree": 21, "disagree": 0}, "mean_difference": 0.217, "mean_absolute_difference_as_percent_of_the_mean_size": 18.2, "mean_absolute_difference_in_changes_between_members_as_percent_of_their_mean_size": 5.1}}}, {"quantity": "the wurtzite phase's d33 with its plane clamped, in pm/V", "methods_and_checks": ["DFT, for one domain at 0 K, from structures that the learned potential PET-MAD proposed. Each functional has its own relaxations. Against measurements, the constants d of stress-free cells in r²SCAN+rVV10 had errors of −22 to +28% (9 values) in AlN and its alloys."], "members": [{"member": "-3%", "r²SCAN+rVV10": 2.15, "r²SCAN": 1.98, "PBEsol": 2.74, "LDA": 2.8}, {"member": "-2%", "r²SCAN+rVV10": 2.61, "r²SCAN": 2.45, "PBEsol": 3.25, "LDA": 3.28}, {"member": "-1%", "r²SCAN+rVV10": 3.15, "r²SCAN": 2.99, "PBEsol": 3.9, "LDA": 3.89}, {"member": "0%", "r²SCAN+rVV10": 3.78, "r²SCAN": 3.62, "PBEsol": 4.65, "LDA": 4.61}, {"member": "1%", "r²SCAN+rVV10": 4.51, "r²SCAN": 4.34, "PBEsol": 5.55, "LDA": 5.46}, {"member": "2%", "r²SCAN+rVV10": 5.36, "r²SCAN": 5.19, "PBEsol": 6.62, "LDA": 6.48}, {"member": "3%", "r²SCAN+rVV10": 6.41, "r²SCAN": 6.2, "PBEsol": 7.96, "LDA": 7.78}], "agreement": {"margin": 0.05, "all methods": {"on_each_member's_sign": {"agree": 7, "disagree": 0}, "on_each_pair's_order": {"agree": 21, "disagree": 0}}, "r²SCAN against r²SCAN+rVV10": {"on_each_member's_sign": {"agree": 7, "disagree": 0}, "on_each_pair's_order": {"agree": 21, "disagree": 0}, "mean_difference": -0.171, "mean_absolute_difference_as_percent_of_the_mean_size": 4.3, "mean_absolute_difference_in_changes_between_members_as_percent_of_their_mean_size": 0.9}, "PBEsol against r²SCAN+rVV10": {"on_each_member's_sign": {"agree": 7, "disagree": 0}, "on_each_pair's_order": {"agree": 21, "disagree": 0}, "mean_difference": 0.957, "mean_absolute_difference_as_percent_of_the_mean_size": 24.0, "mean_absolute_difference_in_changes_between_members_as_percent_of_their_mean_size": 22.5}, "LDA against r²SCAN+rVV10": {"on_each_member's_sign": {"agree": 7, "disagree": 0}, "on_each_pair's_order": {"agree": 21, "disagree": 0}, "mean_difference": 0.904, "mean_absolute_difference_as_percent_of_the_mean_size": 22.6, "mean_absolute_difference_in_changes_between_members_as_percent_of_their_mean_size": 16.6}}}, {"quantity": "the wurtzite phase's thickness coupling kt², in %", "methods_and_checks": ["DFT, for one domain at 0 K, from structures that the learned potential PET-MAD proposed. Each functional has its own relaxations. Against measurements, the coupling of stress-free cells in r²SCAN+rVV10 had errors of −4 to +94% (7 values) in AlN and its alloys."], "members": [{"member": "-3%", "r²SCAN+rVV10": 1.4, "r²SCAN": 1.2, "PBEsol": 2.0, "LDA": 2.2}, {"member": "-2%", "r²SCAN+rVV10": 2.0, "r²SCAN": 1.7, "PBEsol": 2.6, "LDA": 2.9}, {"member": "-1%", "r²SCAN+rVV10": 2.7, "r²SCAN": 2.4, "PBEsol": 3.6, "LDA": 3.8}, {"member": "0%", "r²SCAN+rVV10": 3.7, "r²SCAN": 3.3, "PBEsol": 4.7, "LDA": 5.0}, {"member": "1%", "r²SCAN+rVV10": 4.9, "r²SCAN": 4.5, "PBEsol": 6.2, "LDA": 6.4}, {"member": "2%", "r²SCAN+rVV10": 6.3, "r²SCAN": 5.9, "PBEsol": 8.0, "LDA": 8.2}, {"member": "3%", "r²SCAN+rVV10": 8.2, "r²SCAN": 7.7, "PBEsol": 10.3, "LDA": 10.6}], "agreement": {"margin": 0.15, "all methods": {"on_each_member's_sign": {"agree": 7, "disagree": 0}, "on_each_pair's_order": {"agree": 21, "disagree": 0}}, "r²SCAN against r²SCAN+rVV10": {"on_each_member's_sign": {"agree": 7, "disagree": 0}, "on_each_pair's_order": {"agree": 21, "disagree": 0}, "mean_difference": -0.357, "mean_absolute_difference_as_percent_of_the_mean_size": 8.6, "mean_absolute_difference_in_changes_between_members_as_percent_of_their_mean_size": 3.8}, "PBEsol against r²SCAN+rVV10": {"on_each_member's_sign": {"agree": 7, "disagree": 0}, "on_each_pair's_order": {"agree": 21, "disagree": 0}, "mean_difference": 1.17, "mean_absolute_difference_as_percent_of_the_mean_size": 28.1, "mean_absolute_difference_in_changes_between_members_as_percent_of_their_mean_size": 22.8}, "LDA against r²SCAN+rVV10": {"on_each_member's_sign": {"agree": 7, "disagree": 0}, "on_each_pair's_order": {"agree": 21, "disagree": 0}, "mean_difference": 1.41, "mean_absolute_difference_as_percent_of_the_mean_size": 33.9, "mean_absolute_difference_in_changes_between_members_as_percent_of_their_mean_size": 23.1}}}, {"quantity": "the wurtzite phase's C33, in GPa", "methods_and_checks": ["DFT, for one domain at 0 K, from structures that the learned potential PET-MAD proposed. Each functional has its own relaxations. Against measurements, the stiffness of stress-free cells in r²SCAN+rVV10 had errors of −16 to +14% (19 values) in AlN and its alloys."], "members": [{"member": "-3%", "r²SCAN+rVV10": 354.0, "r²SCAN": 350.0, "PBEsol": 330.0, "LDA": 347.0}, {"member": "-2%", "r²SCAN+rVV10": 339.0, "r²SCAN": 336.0, "PBEsol": 314.0, "LDA": 331.0}, {"member": "-1%", "r²SCAN+rVV10": 324.0, "r²SCAN": 321.0, "PBEsol": 299.0, "LDA": 315.0}, {"member": "0%", "r²SCAN+rVV10": 310.0, "r²SCAN": 307.0, "PBEsol": 284.0, "LDA": 299.0}, {"member": "1%", "r²SCAN+rVV10": 295.0, "r²SCAN": 293.0, "PBEsol": 269.0, "LDA": 283.0}, {"member": "2%", "r²SCAN+rVV10": 280.0, "r²SCAN": 279.0, "PBEsol": 254.0, "LDA": 267.0}, {"member": "3%", "r²SCAN+rVV10": 263.0, "r²SCAN": 263.0, "PBEsol": 237.0, "LDA": 249.0}], "agreement": {"margin": 1.5, "all methods": {"on_each_member's_sign": {"agree": 7, "disagree": 0}, "on_each_pair's_order": {"agree": 21, "disagree": 0}}, "r²SCAN against r²SCAN+rVV10": {"on_each_member's_sign": {"agree": 7, "disagree": 0}, "on_each_pair's_order": {"agree": 21, "disagree": 0}, "mean_difference": -2.29, "mean_absolute_difference_as_percent_of_the_mean_size": 0.7, "mean_absolute_difference_in_changes_between_members_as_percent_of_their_mean_size": 4.0}, "PBEsol against r²SCAN+rVV10": {"on_each_member's_sign": {"agree": 7, "disagree": 0}, "on_each_pair's_order": {"agree": 21, "disagree": 0}, "mean_difference": -25.4, "mean_absolute_difference_as_percent_of_the_mean_size": 8.2, "mean_absolute_difference_in_changes_between_members_as_percent_of_their_mean_size": 2.1}, "LDA against r²SCAN+rVV10": {"on_each_member's_sign": {"agree": 7, "disagree": 0}, "on_each_pair's_order": {"agree": 21, "disagree": 0}, "mean_difference": -10.6, "mean_absolute_difference_as_percent_of_the_mean_size": 3.4, "mean_absolute_difference_in_changes_between_members_as_percent_of_their_mean_size": 8.1}}}]}